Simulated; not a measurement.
{"material": "amorphous Si₆₁Al₁₅Zr₁₃B₁₁ oxynitride with 45% N", "nominal_atomic_percent": {"Al": 5.94, "B": 4.35, "N": 27.19, "O": 33.23, "Si": 24.14, "Zr": 5.15}, "how_its_cells_were_made": "The learned potential PET-MAD-S 1.6 cooled 6 melts of about 98 atoms (starting temperature 3500 to 4400 K) at 97 to 120 K/ps, with its pressure corrected to DFT's, to 45% of their starting temperature, and then to 300 K in a few ps. VASP, in r²SCAN+rVV10 without spin, then relaxed each glass's atoms and volume at 0 K. Springs kept the hot anions from pairing. So fast a quench leaves more disorder than a real glass has, and the composition may really crystallise or unmix.", "cell": "Number 1 of 6. One cell's values scatter about the glass's.", "atoms_in_the_cell": {"Al": 6, "B": 4, "N": 26, "O": 32, "Si": 23, "Zr": 5}, "structure": {"method": "A learned potential's quench, last relaxed in r²SCAN+rVV10 by our DFT code.", "cubic_cell_side_angstrom": 10.392, "positions_angstrom": {"Al": [[2.0, 0.88, 6.55], [8.48, 1.43, 2.15], [7.27, 2.12, 5.81], [6.57, 9.51, 8.04], [4.85, 7.64, 4.83], [0.46, 3.89, 3.74]], "B": [[5.02, 8.66, 10.23], [4.52, 0.02, 6.16], [8.67, 0.17, 7.45], [5.73, 1.85, 2.98]], "N": [[7.78, 3.92, 0.16], [7.91, 0.25, 0.91], [3.38, 7.76, 8.0], [9.29, 8.45, 10.14], [6.87, 2.35, 2.24], [3.71, 5.65, 2.6], [6.08, 1.48, 4.49], [6.35, 9.23, 10.02], [0.73, 3.54, 9.57], [7.78, 0.55, 8.58], [8.0, 7.72, 1.71], [8.15, 0.52, 6.15], [3.15, 7.08, 5.03], [1.51, 9.0, 10.08], [3.65, 1.1, 5.87], [1.13, 2.26, 3.48], [9.31, 0.57, 3.54], [0.88, 7.59, 6.57], [9.95, 5.64, 0.74], [5.43, 7.68, 3.07], [9.72, 2.63, 1.24], [7.84, 3.83, 5.13], [7.16, 9.28, 3.96], [1.0, 10.35, 5.31], [9.88, 9.77, 7.68], [4.7, 7.3, 0.28]], "O": [[7.93, 5.65, 7.18], [8.61, 3.13, 7.59], [2.55, 1.67, 9.91], [5.87, 2.84, 6.89], [6.95, 7.9, 7.76], [5.73, 6.59, 5.88], [1.66, 2.37, 7.38], [7.85, 6.52, 4.11], [10.15, 4.89, 6.13], [0.41, 7.91, 1.95], [4.59, 2.93, 3.06], [9.22, 4.47, 2.98], [5.16, 0.51, 2.57], [2.99, 8.28, 2.04], [5.2, 10.19, 7.29], [10.32, 5.91, 8.54], [6.74, 4.91, 2.56], [4.07, 9.56, 9.84], [2.21, 10.08, 7.8], [3.56, 3.78, 8.74], [2.16, 5.62, 7.16], [1.28, 5.37, 3.86], [4.77, 9.47, 5.06], [10.35, 0.74, 9.91], [5.81, 1.78, 9.87], [2.08, 5.87, 10.14], [5.63, 5.49, 8.3], [5.08, 4.08, 0.77], [2.52, 3.53, 1.48], [9.33, 8.7, 5.21], [3.4, 4.38, 4.99], [1.33, 10.38, 2.22]], "Si": [[7.87, 8.97, 0.55], [7.14, 7.72, 3.19], [8.63, 4.38, 6.54], [9.58, 7.32, 1.06], [9.14, 4.24, 1.24], [10.37, 9.55, 9.38], [5.76, 10.25, 3.92], [6.84, 0.56, 10.05], [2.14, 2.81, 8.85], [0.54, 5.99, 7.07], [6.54, 6.46, 7.24], [0.63, 5.23, 9.85], [3.92, 4.06, 2.0], [0.6, 0.69, 3.8], [6.61, 3.74, 1.39], [4.24, 7.19, 1.95], [0.17, 9.1, 6.19], [2.55, 7.18, 6.6], [2.84, 5.66, 4.13], [7.8, 4.92, 3.81], [8.52, 10.01, 4.7], [1.61, 8.88, 1.45], [2.8, 9.14, 8.92]], "Zr": [[9.23, 2.35, 9.46], [3.76, 6.12, 9.18], [5.54, 3.41, 8.76], [1.36, 1.95, 1.15], [4.45, 2.76, 5.24]]}}, "density": {"method": "The volume that VASP's r²SCAN+rVV10 gave after the learned potential's quench.", "known_error": "It was 4% from the measured density (root mean square) in 45 oxide glasses and dense films.", "g_per_cm3": 3.23}, "thermal_conductivity": {"method": "Calculated by the harmonic theory of Allen and Feldman, in r²SCAN+rVV10 without spin, by our plane-wave PAW DFT code. That relaxed the cell's atoms again at its volume, to 0.003 eV/Å, and found its force constants by perturbation theory, at 500 eV and Γ. They were interpolated to 4×4×4 wavevectors, with the long-ranged forces of the Born charges. A mode's diffusivity sums its couplings to the others by the heat flux, and we gave that sum's delta function a Gaussian's standard deviation of 1.7 meV, which is four spacings of the lower half of the modes. The modes have Bose–Einstein statistics, and the structure is frozen at every temperature. Anharmonicity, the long free paths of sound waves, any electrons' heat and a film's interfaces are left out.", "known_error": "It usually reads low, and it failed its check on films. For about 55 bulk oxide glasses at room temperature, it gave a median 0.8 of the measured value, and 0.65 to 1.1 for eight in ten. About a quarter of those were measured as diffusivities, which we multiplied by our own heat capacities. For 19 oxide and nitride films the median was 0.8 too, but that range was 0.5 to 1.6, and it predicted the changes between one laboratory's films no better than assuming none. In–Zn and In–Ga–Zn oxides read 0.45 to 0.75, and no oxide of Hf or Zr could be checked. Other temperatures are nearly unchecked, and the cold values can be much lower still, as Si₃N₄'s was at 100 K.", "at_300_k_w_per_m_k": 1.02, "along_x_y_and_z_at_300_k_w_per_m_k": [1.02, 1.04, 0.989], "by_temperature_w_per_m_k": {"100 K": 0.426, "150 K": 0.645, "200 K": 0.808, "250 K": 0.927, "300 K": 1.02, "400 K": 1.14, "500 K": 1.21, "600 K": 1.26}}, "dielectric_response": {"method": "Perturbation theory in r²SCAN+rVV10 by our DFT code, on a shifted 2×2×2 mesh, with the ions' part from the harmonic modes at Γ. One soft mode can dominate that part in a cell.", "known_error": "These weren't themselves checked against measurements. In 356 oxide cells both constants were a median 2% above those of a method in VASP, whose static constant erred by about 25% against measured oxides. That one was 1.6 to 1.8 times too high for five of nine films with much La or Zr, and only 0.4 to 0.6 of the four highest measured constants, those of Nb₂O₅, SrTa₂O₆, LaLuO₃ and a bismuth borate.", "electronic_dielectric_constant": 3.55, "static_dielectric_constant": 9.64, "mean_born_charges_e": {"Al": 2.82, "B": 2.22, "N": -2.33, "O": -2.0, "Si": 3.33, "Zr": 4.49}}, "run_times": ["r²SCAN+rVV10 relaxation, perturbation theory with a field and Allen–Feldman sums in our DFT code (96 atoms): 322 s on 16 vCPUs (AMD EPYC)."]}